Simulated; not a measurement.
{"formula": "MoO3", "space_group": "P2_1/m", "property": "point defect", "of": {"defect": "interstitial H"}, "method": {"name": "r²SCAN+rVV10 supercell at one k-point, searched from several starting structures in PBEsol, corrected for its size, and set against HSE06's band edges, with the energies of the states that are stable or nearly so from a larger supercell of 144 atoms", "program": "VASP 6.6.1, with our DFT code for the band edges and the permittivity, and pydefect 0.10.1 for the correction", "known_error": "This sort of defect wasn't checked systematically, but donors' levels deeper than 0.1 eV were 0.4 eV from measured ones on average, and anion vacancies' 0.6 eV; formation energies were 0.5 eV off for Schottky and Frenkel pairs, nearly all in halides, and a like calculation of neutral oxygen vacancies was 0.8 eV off; those tests had no larger supercell."}, "notes": ["Charges from +1 to −1 were calculated, in a supercell of 72 atoms whose images lie 9.6 Å apart. There, at one mean-value k-point, away from Γ, VASP relaxed 20 defect structures with PBEsol, and then, with r²SCAN+rVV10, the best at each charge that the defect held. A relaxation stops, often at its first step in the second functional, once it is predicted to gain under 4 meV more in the first or 8 meV in the second, and that gain is counted. One that runs out of steps may have up to 50 meV left. The size correction (after Kumagai and Oba) uses a static permittivity of 6 to 29 by axis.", "Only its likeliest places were calculated, so a lower one may have been missed. Only the nearest neighbours are listed, so longer bonds may be left out. In such a compound of Mo, HSE06's gap may be too wide as well as too narrow, and the levels' depths err with it. The edges' error also passes into the formation energies of charged states, and of those with a shallow or localised carrier.", "The remaining notes are on the crystal's structure and ground state.", "The gap in r²SCAN+rVV10 is typically 20 to 30% too narrow, by our tests."], "caution": "Some of these results are doubtful; see the notes after them.", "structure": {"cell": {"a": 3.906, "b": 3.677, "c": 7.076, "beta": 103.56}, "sites": [["Mo", "2e", 0.1672, 0.25, 0.2102], ["O", "2e", 0.2275, 0.25, 0.4517], ["O", "2e", 0.5961, 0.25, 0.1778], ["O", "2e", 0.9438, 0.25, 0.8674]], "relaxed_in": "r²SCAN+rVV10", "starting_structure": "a calculated one from the Materials Project"}, "values": {"host_band_gap_eV": 3.29, "stable_charges": [1, 0], "further_charges_may_be_stable": true, "transition_levels": [{"charges": "+1/0", "above_valence_band_eV": 2.29, "below_conduction_band_eV": 0.99}], "formation_energy_with_fermi_level_at_valence_band_top_eV": {"+1": -1.65, "0": 0.65}, "formation_energy_with_fermi_level_in_mid_gap_eV": 0.0, "growth_for_these_energies": {"chemical_potentials_from_elements_at_0_K_eV": {"H": -1.24}, "in_equilibrium_with": ["solid Mo₉O₂₆ from the Materials Project", "solid MoO₃·2H₂O from the Materials Project"]}, "unpaired_electrons": {"+1": 0, "0": 1}, "capture_of_a_carrier": {"charge_before": 0, "captures": "hole", "zero_phonon_line_eV": 2.3, "relaxation_energy_eV": 0.48, "mean_phonon_energy_meV": null, "huang_rhys_factor": null, "classical_barrier_to_nonradiative_capture_eV": null, "emission_peak_if_radiative_eV": 1.82, "emission_width_at_300_K_eV": 0.49}}, "ground_state": {"method": "r²SCAN+rVV10", "program": "our DFT code", "energy_above_hull_meV_per_atom": 24, "magnetic_order": "none"}, "notes_on_the_results": {"notes": ["Aligned by the mean electrostatic potential, HSE06's valence-band top lies 0.65 eV below r²SCAN+rVV10's, and its conduction-band bottom 0.30 eV above r²SCAN+rVV10's, whose gap is 2.33 eV with the supercell's settings. Unless it is said below, a deep level stays put while those edges move, so its depth changes by that edge's shift.", "With r²SCAN+rVV10, VASP also relaxed the states that are stable or nearly so in a larger supercell, of 144 atoms whose images lie 12.2 Å apart, and corrected them likewise. That changed their energies by +0.02 eV at +1, −0.13 eV at 0, −0.03 eV at 0 with the electron trapped and −0.37 eV at −1. The results include those changes, while the structures, the relaxation that follows a capture and any other state's energy are the first cell's. Counting from the valence-band top, the first cell alone gave (+1/0) at 2.44 eV; (0/−1) at 2.98 eV. Not all of that is settled. A still larger cell might move (+1/0) and (0/−1) by up to as much again, either way.", "It isn't clear whether one of its orbitals shifts with a band edge from r²SCAN to HSE06, which leaves its acceptor level (between 2.74 and 3.28 eV above the valence-band top) unsettled.", "At a charge of +1, it has 1 O at 1.06 Å. At a charge of 0, with one unpaired electron and 44% of the atoms' spin on one Mo, it has 1 O at 1.00 Å. At a charge of −1, it has 1 O at 0.98 Å.", "By these energies the crystal can't form from O₂ at 1000 K and 1 bar (−1.10 eV for O), so the growth that needs the least of that gas is taken, whether or not it is the best. From H₂ gas at 1000 K and 1 bar, whatever else that would form, H⁺ costs −2.17 eV with the Fermi level at the valence-band top.", "At a charge of 0 the defect can capture a hole from the valence-band top, which frees 2.30 eV. The atoms then rearrange, by 7.1 amu^½ Å in mass-weighted distance, and give 0.48 eV to phonons, so the emission peaks at 1.82 eV. Of that relaxation, 0.14 eV is the correction for the cell's size, mostly for the ions' polarisation beyond it. The motion and its forces are only those within the cell. An atom moves by 1.5 Å or more, so that distance is too long if a like site lies nearer. By the forces that set off that motion, the phonons' mean energy is 83 meV, and so the Huang–Rhys factor is 5.8. That makes the band 0.47 eV wide at half its height in the cold, and 0.49 eV at 300 K. The two states' parabolas cross 1.7 eV up, which is the classical barrier to capture without light. Any error in HSE06's gap passes into these energies. One pair of parabolas doesn't describe so long a move, so the phonons' energy, the Huang–Rhys factor and the barrier can't be trusted. The hole is taken from its band's edge, though by this method it first traps itself in this crystal, by 0.22 eV, which would lower the zero-phonon line by as much. In our tests in GaN, this method's emission peaks were 0.15 to 0.9 eV too low.", "The energy at a charge of −1 turns on whether one of its orbitals shifts with a band edge from r²SCAN to HSE06, so neither that nor its levels are settled. Whether a charge more negative than 0 is stable isn't known, since that turns on an energy that this method can't give.", "These numbers aren't settled, and are only for information. With the Fermi level at the valence-band top, the formation energy came out at 3.39 eV at a charge of −1. Counted from the valence-band top, the runs put the level (0/−1) at 2.74 eV.", "Steam and hydrogen's other gaseous compounds are counted only as solids at 0 K, so in a crystal that hydrogen reduces easily the true formation energy is higher. With the Fermi level less than 1.65 eV above the valence-band top its energy is below zero, so it would form until it had pushed the Fermi level back.", "The remaining notes are on the crystal's structure and ground state.", "The crystal lies 24 meV per atom above another structure of this formula, in space group P2_1/c."]}, "run_times": {"this_property": ["Our DFT code, r²SCAN single point, 2 runs (8 atoms): 6 s (90 k-points) and 10 s (384 k-points) on 4 vCPUs (AMD EPYC).", "Our DFT code, r²SCAN single point with band energies, 4 runs (8 atoms): from 7 s (90 k-points, bands at 32 k-points) to 10 s (192 k-points, bands at 4 k-points) on 4 vCPUs (AMD EPYC), summing to 33 s.", "Our DFT code, HSE06 single point with band energies (8 atoms, 90 k-points, bands at 7 k-points): 35 s on 16 vCPUs (AMD EPYC).", "Our DFT code, r²SCAN DFPT Γ-point phonons, permittivity and Born charges with their ground state (8 atoms, 90 k-points, further k-points of its own for the field's response): 23 s on 4 vCPUs (Intel Xeon 6975P-C).", "pydefect, finite-size charge corrections, 29 runs: 2 to 4 s each on 4 vCPUs (AMD EPYC), summing to 67 s.", "Its runs, timed or not, include those on the perfect crystal, and any on an element, but not those behind its hull of competing phases."]}}